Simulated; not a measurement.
{"formula": "SrIr2Sb2", "space_group": "C2/m", "property": "plasma frequency and Fermi velocity", "method": {"name": "r²SCAN", "program": "The DFT code and BoltzTraP2 26.3.1", "known_error": "In our tests on 28 metals, its plasma frequencies missed the measured ones by 13% in the median and were mostly too high, most of all in the magnets Fe and FeSn, at 1.7 and 2.6 times the measured."}, "notes": ["BoltzTraP2 interpolated the bands from 582 irreducible k-points. The sums over the Fermi surface are at 300 K, without spin–orbit coupling. The plasma frequency is Drude's, unscreened. All electrons are taken to have one mean free path λ, which isn't calculated. Correlations that make electrons heavier are left out."], "caution": "The crystal's structure or ground state is in some doubt; see the notes after the results.", "values": {"plasma_frequency_eV": 3.77, "rms_fermi_velocity_1e5_m_per_s": 6.17, "resistivity_times_mean_free_path_1e-16_ohm_m2": 22.0, "lowest_plasma_frequency_eV": 3.07, "highest_plasma_frequency_eV": 4.13, "resistivity_times_mean_free_path_along_best_axis_1e-16_ohm_m2": 18.0, "resistivity_times_mean_free_path_along_worst_axis_1e-16_ohm_m2": 31.6}, "structure": {"cell": {"a": 5.974, "b": 7.286, "c": 5.98, "beta": 116}, "sites": [["Sr", "2a", 0, 0, 0], ["Ir", "4h", 0, 0.2166, 0.5], ["Sb", "4i", 0.3841, 0, 0.702]], "relaxed_in": "r²SCAN", "starting_structure": "a calculated one from the Alexandria database"}, "ground_state": {"method": "r²SCAN", "program": "dft", "energy_above_hull_meV_per_atom": 67, "magnetic_order": "none"}, "notes_on_the_results": {"notes": ["The plasma frequency is 4.13 eV along b, 4.03 at 12° from c and 3.07 at 12° from the normal to the bc plane, with a root mean square of 3.77. On their own k-mesh, these sums have 0.34 states per eV and atom at the Fermi level.", "The resistivity times λ is 18.0 × 10⁻¹⁶ Ω m² along b, 20.4 at 6° from c and 31.6 at 6° from the normal to the bc plane, with a harmonic mean of 22.0.", "The remaining notes are on the crystal's structure and ground state.", "Another structure of this formula, one from OQMD in space group P4/nmm, lies 43 meV per atom below the crystal."]}, "run_times": {"this_property": ["r²SCAN single point with band energies (5 atoms, 384 k-points, bands at 227 k-points): 15 s on 4 vCPUs (AMD EPYC).", "r²SCAN single point with band energies, 2 runs (5 atoms, 384 k-points): 8 s (bands at 582 k-points) and 11 s (bands at 320 k-points) on 16 vCPUs (Intel Xeon).", "BoltzTraP2, band interpolation and Boltzmann transport, 2 runs (5 atoms, 4 bands): 4 s (227 irreducible k-points) and 4 s (582 irreducible k-points) on 4 vCPUs (AMD EPYC).", "Together these used 6.6 vCPU-minutes."]}}